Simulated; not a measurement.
{"series": "dissociative adsorption, as the reaction changes (crystal: Si₀.₅Ge₀.₅; face: (001)-2×1; cover of the other sites: H; strain: that of growth on Si; at the two atoms of one dimer (bare Si and bare Ge))", "what_changes": "the reaction", "about": "These values are gathered from the members' own records, and the series may have further members that aren't given here. A pair of members is compared in the methods that have both. The methods disagree on it if two put it in opposite orders, each by more than any stated margin, and it's otherwise too close to tell if one is within that margin. Signs are counted likewise. A percentage is null where the mean size is within the margin. Agreement between methods doesn't show that they're right.", "quantities": [{"quantity": "the barrier from the lowest earlier minimum on the surface to the saddle, in eV", "methods_and_checks": ["Plane-wave PAW DFT on slabs in the DFT code, with no zero-point terms. A learned potential proposed the structures, r²SCAN+rVV10 converged them, and any other method is a single point on those. This sort of step missed our check against measurements. Against 3 measured activation energies of hydrides' and HCl's sticking on Si(001) and Ge(001), with zero-point terms added and the lowest of our mechanisms for each, r²SCAN+rVV10 was off by 0.33 eV on average (98% of their mean size), and too low in each. On the same structures the error was 0.26 eV (77%) in HSE06-D3(BJ), 0.21 eV (62%) in rev-vdW-DF2, 0.19 eV (57%) in RPBE. An apparent activation energy of sticking is only a rough measure of the saddle's energy from the gas. RPBE has no dispersion term, so can put a state that dispersion binds, as it does a large adsorbed molecule, far too high. The methods' agreement is therefore also counted without it. A value “on a cluster” is a hybrid's on the slab, corrected to the named method on a cluster that is cut from it, and so isn't independent of that hybrid's."], "members": [{"member": "B₂H₆(g) → BH₃* + BH₃(g)", "note": "Only a part of the step has a saddle."}, {"member": "Ge₂H₆(g) → GeH₃* + GeH₃*", "note": "Its own record lists a doubt.", "r²SCAN+rVV10": 0.83, "HSE06-D3(BJ)": 0.9, "rev-vdW-DF2": 0.82, "RPBE": 0.62, "ωB97M-V on a cluster": 1.05}, {"member": "SiHCl₃(g) → SiHCl₂* + Cl*", "note": "Its own record lists a doubt.", "r²SCAN+rVV10": 0.28, "HSE06-D3(BJ)": 0.33, "rev-vdW-DF2": 0.36, "RPBE": 0.22, "ωB97M-V on a cluster": 0.4}, {"member": "SiH₂Cl₂(g) → SiH₂Cl* + Cl*", "note": "Its own record lists a doubt.", "r²SCAN+rVV10": 0.14, "HSE06-D3(BJ)": 0.15, "rev-vdW-DF2": 0.24, "RPBE": 0.27, "ωB97M-V on a cluster": 0.25}, {"member": "Si₂H₆(g) → SiH₃* + SiH₃*", "r²SCAN+rVV10": 0.7, "HSE06-D3(BJ)": 0.79, "rev-vdW-DF2": 0.8, "RPBE": 0.59, "ωB97M-V on a cluster": 1.02}], "agreement": {"margin": 0.03, "all methods but RPBE and ωB97M-V on a cluster": {"on_each_member's_sign": {"agree": 4, "disagree": 0}, "on_each_pair's_order": {"agree": 5, "disagree": 0, "too_close_to_tell": 1}}, "all methods": {"on_each_member's_sign": {"agree": 4, "disagree": 0}, "on_each_pair's_order": {"agree": 4, "disagree": 1, "too_close_to_tell": 1}}, "HSE06-D3(BJ) against r²SCAN+rVV10": {"on_each_member's_sign": {"agree": 4, "disagree": 0}, "on_each_pair's_order": {"agree": 6, "disagree": 0}, "mean_difference": 0.055, "mean_absolute_difference_as_percent_of_the_mean_size": 11.3, "mean_absolute_difference_in_changes_between_members_as_percent_of_their_mean_size": 10.4}, "rev-vdW-DF2 against r²SCAN+rVV10": {"on_each_member's_sign": {"agree": 4, "disagree": 0}, "on_each_pair's_order": {"agree": 5, "disagree": 0, "too_close_to_tell": 1}, "mean_difference": 0.0675, "mean_absolute_difference_as_percent_of_the_mean_size": 14.9, "mean_absolute_difference_in_changes_between_members_as_percent_of_their_mean_size": 14.1}, "RPBE against r²SCAN+rVV10": {"on_each_member's_sign": {"agree": 4, "disagree": 0}, "on_each_pair's_order": {"agree": 4, "disagree": 1, "too_close_to_tell": 1}, "mean_difference": -0.0625, "mean_absolute_difference_as_percent_of_the_mean_size": 26.2, "mean_absolute_difference_in_changes_between_members_as_percent_of_their_mean_size": 43.0}, "ωB97M-V on a cluster against r²SCAN+rVV10": {"on_each_member's_sign": {"agree": 4, "disagree": 0}, "on_each_pair's_order": {"agree": 5, "disagree": 0, "too_close_to_tell": 1}, "mean_difference": 0.193, "mean_absolute_difference_as_percent_of_the_mean_size": 39.5, "mean_absolute_difference_in_changes_between_members_as_percent_of_their_mean_size": 29.3}}}, {"quantity": "the largest rise on the whole way from the reactants to the products, any desorption included, in eV", "methods_and_checks": ["Plane-wave PAW DFT on slabs in the DFT code, with no zero-point terms. A learned potential proposed the structures, r²SCAN+rVV10 converged them, and any other method is a single point on those. This sort of step missed our check against measurements. Against 3 measured activation energies of hydrides' and HCl's sticking on Si(001) and Ge(001), with zero-point terms added and the lowest of our mechanisms for each, r²SCAN+rVV10 was off by 0.33 eV on average (98% of their mean size), and too low in each. On the same structures the error was 0.26 eV (77%) in HSE06-D3(BJ), 0.21 eV (62%) in rev-vdW-DF2, 0.19 eV (57%) in RPBE. An apparent activation energy of sticking is only a rough measure of the saddle's energy from the gas. RPBE has no dispersion term, so can put a state that dispersion binds, as it does a large adsorbed molecule, far too high. The methods' agreement is therefore also counted without it. A value “on a cluster” is a hybrid's on the slab, corrected to the named method on a cluster that is cut from it, and so isn't independent of that hybrid's."], "members": [{"member": "B₂H₆(g) → BH₃* + BH₃(g)", "r²SCAN+rVV10": 0.59, "HSE06-D3(BJ)": 0.66, "rev-vdW-DF2": 0.7, "RPBE": 0.63, "ωB97M-V on a cluster": 0.53}, {"member": "Ge₂H₆(g) → GeH₃* + GeH₃*", "note": "Its own record lists a doubt.", "r²SCAN+rVV10": 0.83, "HSE06-D3(BJ)": 0.9, "rev-vdW-DF2": 0.82, "RPBE": 0.82, "ωB97M-V on a cluster": 1.05}, {"member": "SiHCl₃(g) → SiHCl₂* + Cl*", "note": "Its own record lists a doubt.", "r²SCAN+rVV10": 0.28, "HSE06-D3(BJ)": 0.33, "rev-vdW-DF2": 0.36, "RPBE": 0.59, "ωB97M-V on a cluster": 0.4}, {"member": "SiH₂Cl₂(g) → SiH₂Cl* + Cl*", "note": "Its own record lists a doubt.", "r²SCAN+rVV10": 0.14, "HSE06-D3(BJ)": 0.15, "rev-vdW-DF2": 0.24, "RPBE": 0.39, "ωB97M-V on a cluster": 0.25}, {"member": "Si₂H₆(g) → SiH₃* + SiH₃*", "r²SCAN+rVV10": 0.7, "HSE06-D3(BJ)": 0.79, "rev-vdW-DF2": 0.8, "RPBE": 0.86, "ωB97M-V on a cluster": 1.02}], "agreement": {"margin": 0.03, "all methods but RPBE and ωB97M-V on a cluster": {"on_each_member's_sign": {"agree": 5, "disagree": 0}, "on_each_pair's_order": {"agree": 9, "disagree": 0, "too_close_to_tell": 1}}, "all methods": {"on_each_member's_sign": {"agree": 5, "disagree": 0}, "on_each_pair's_order": {"agree": 9, "disagree": 1}}, "HSE06-D3(BJ) against r²SCAN+rVV10": {"on_each_member's_sign": {"agree": 5, "disagree": 0}, "on_each_pair's_order": {"agree": 10, "disagree": 0}, "mean_difference": 0.058, "mean_absolute_difference_as_percent_of_the_mean_size": 11.4, "mean_absolute_difference_in_changes_between_members_as_percent_of_their_mean_size": 10.0}, "rev-vdW-DF2 against r²SCAN+rVV10": {"on_each_member's_sign": {"agree": 5, "disagree": 0}, "on_each_pair's_order": {"agree": 9, "disagree": 0, "too_close_to_tell": 1}, "mean_difference": 0.076, "mean_absolute_difference_as_percent_of_the_mean_size": 15.7, "mean_absolute_difference_in_changes_between_members_as_percent_of_their_mean_size": 14.4}, "RPBE against r²SCAN+rVV10": {"on_each_member's_sign": {"agree": 5, "disagree": 0}, "on_each_pair's_order": {"agree": 9, "disagree": 1}, "mean_difference": 0.15, "mean_absolute_difference_as_percent_of_the_mean_size": 30.3, "mean_absolute_difference_in_changes_between_members_as_percent_of_their_mean_size": 47.2}, "ωB97M-V on a cluster against r²SCAN+rVV10": {"on_each_member's_sign": {"agree": 5, "disagree": 0}, "on_each_pair's_order": {"agree": 9, "disagree": 0, "too_close_to_tell": 1}, "mean_difference": 0.142, "mean_absolute_difference_as_percent_of_the_mean_size": 32.7, "mean_absolute_difference_in_changes_between_members_as_percent_of_their_mean_size": 48.3}}}, {"quantity": "the saddle's energy from the gas, in eV", "methods_and_checks": ["Plane-wave PAW DFT on slabs in the DFT code, with no zero-point terms. A learned potential proposed the structures, r²SCAN+rVV10 converged them, and any other method is a single point on those. This sort of step missed our check against measurements. Against 3 measured activation energies of hydrides' and HCl's sticking on Si(001) and Ge(001), with zero-point terms added and the lowest of our mechanisms for each, r²SCAN+rVV10 was off by 0.33 eV on average (98% of their mean size), and too low in each. On the same structures the error was 0.26 eV (77%) in HSE06-D3(BJ), 0.21 eV (62%) in rev-vdW-DF2, 0.19 eV (57%) in RPBE. An apparent activation energy of sticking is only a rough measure of the saddle's energy from the gas. RPBE has no dispersion term, so can put a state that dispersion binds, as it does a large adsorbed molecule, far too high. The methods' agreement is therefore also counted without it. A value “on a cluster” is a hybrid's on the slab, corrected to the named method on a cluster that is cut from it, and so isn't independent of that hybrid's."], "members": [{"member": "B₂H₆(g) → BH₃* + BH₃(g)", "note": "Only a part of the step has a saddle."}, {"member": "Ge₂H₆(g) → GeH₃* + GeH₃*", "note": "Its own record lists a doubt.", "r²SCAN+rVV10": 0.21, "HSE06-D3(BJ)": 0.07, "rev-vdW-DF2": 0.24, "RPBE": 0.82, "ωB97M-V on a cluster": 0.31}, {"member": "SiHCl₃(g) → SiHCl₂* + Cl*", "note": "Its own record lists a doubt.", "r²SCAN+rVV10": -0.14, "HSE06-D3(BJ)": -0.3, "rev-vdW-DF2": -0.05, "RPBE": 0.59, "ωB97M-V on a cluster": -0.2}, {"member": "SiH₂Cl₂(g) → SiH₂Cl* + Cl*", "note": "Its own record lists a doubt.", "r²SCAN+rVV10": -0.26, "HSE06-D3(BJ)": -0.39, "rev-vdW-DF2": -0.14, "RPBE": 0.39, "ωB97M-V on a cluster": -0.28}, {"member": "Si₂H₆(g) → SiH₃* + SiH₃*", "r²SCAN+rVV10": 0.15, "HSE06-D3(BJ)": 0.04, "rev-vdW-DF2": 0.29, "RPBE": 0.86, "ωB97M-V on a cluster": 0.34}], "agreement": {"margin": 0.03, "all methods but RPBE and ωB97M-V on a cluster": {"on_each_member's_sign": {"agree": 4, "disagree": 0}, "on_each_pair's_order": {"agree": 5, "disagree": 1}}, "all methods": {"on_each_member's_sign": {"agree": 2, "disagree": 2}, "on_each_pair's_order": {"agree": 5, "disagree": 1}}, "HSE06-D3(BJ) against r²SCAN+rVV10": {"on_each_member's_sign": {"agree": 4, "disagree": 0}, "on_each_pair's_order": {"agree": 5, "disagree": 0, "too_close_to_tell": 1}, "mean_difference": -0.135, "mean_absolute_difference_as_percent_of_the_mean_size": 71.1, "mean_absolute_difference_in_changes_between_members_as_percent_of_their_mean_size": 9.4}, "rev-vdW-DF2 against r²SCAN+rVV10": {"on_each_member's_sign": {"agree": 4, "disagree": 0}, "on_each_pair's_order": {"agree": 5, "disagree": 1}, "mean_difference": 0.095, "mean_absolute_difference_as_percent_of_the_mean_size": 50.0, "mean_absolute_difference_in_changes_between_members_as_percent_of_their_mean_size": 21.2}, "RPBE against r²SCAN+rVV10": {"on_each_member's_sign": {"agree": 2, "disagree": 2}, "on_each_pair's_order": {"agree": 5, "disagree": 1}, "mean_difference": 0.675, "mean_absolute_difference_as_percent_of_the_mean_size": 355.3, "mean_absolute_difference_in_changes_between_members_as_percent_of_their_mean_size": 24.7}, "ωB97M-V on a cluster against r²SCAN+rVV10": {"on_each_member's_sign": {"agree": 4, "disagree": 0}, "on_each_pair's_order": {"agree": 5, "disagree": 0, "too_close_to_tell": 1}, "mean_difference": 0.0525, "mean_absolute_difference_as_percent_of_the_mean_size": 48.7, "mean_absolute_difference_in_changes_between_members_as_percent_of_their_mean_size": 51.2}}}, {"quantity": "the adsorption energy, in eV", "methods_and_checks": ["Plane-wave PAW DFT on slabs in the DFT code, with no zero-point terms. A learned potential proposed the structures, r²SCAN+rVV10 converged them, and any other method is a single point on those. This sort of step missed our check against measurements. Against 3 measured activation energies of hydrides' and HCl's sticking on Si(001) and Ge(001), with zero-point terms added and the lowest of our mechanisms for each, r²SCAN+rVV10 was off by 0.33 eV on average (98% of their mean size), and too low in each. On the same structures the error was 0.26 eV (77%) in HSE06-D3(BJ), 0.21 eV (62%) in rev-vdW-DF2, 0.19 eV (57%) in RPBE. An apparent activation energy of sticking is only a rough measure of the saddle's energy from the gas. RPBE has no dispersion term, so can put a state that dispersion binds, as it does a large adsorbed molecule, far too high. The methods' agreement is therefore also counted without it. A value “on a cluster” is a hybrid's on the slab, corrected to the named method on a cluster that is cut from it, and so isn't independent of that hybrid's."], "members": [{"member": "B₂H₆(g) → BH₃* + BH₃(g)", "r²SCAN+rVV10": -0.32, "HSE06-D3(BJ)": -0.39, "rev-vdW-DF2": -0.28, "RPBE": 0.12, "ωB97M-V on a cluster": -0.35}, {"member": "Ge₂H₆(g) → GeH₃* + GeH₃*", "note": "Its own record lists a doubt.", "r²SCAN+rVV10": -0.63, "HSE06-D3(BJ)": -0.83, "rev-vdW-DF2": -0.58, "RPBE": 0.2, "ωB97M-V on a cluster": -0.74}, {"member": "SiHCl₃(g) → SiHCl₂* + Cl*", "note": "Its own record lists a doubt.", "r²SCAN+rVV10": -0.42, "HSE06-D3(BJ)": -0.64, "rev-vdW-DF2": -0.41, "RPBE": 0.38, "ωB97M-V on a cluster": -0.6}, {"member": "SiH₂Cl₂(g) → SiH₂Cl* + Cl*", "note": "Its own record lists a doubt.", "r²SCAN+rVV10": -0.4, "HSE06-D3(BJ)": -0.53, "rev-vdW-DF2": -0.37, "RPBE": 0.12, "ωB97M-V on a cluster": -0.53}, {"member": "Si₂H₆(g) → SiH₃* + SiH₃*", "r²SCAN+rVV10": -0.55, "HSE06-D3(BJ)": -0.75, "rev-vdW-DF2": -0.51, "RPBE": 0.27, "ωB97M-V on a cluster": -0.68}], "agreement": {"margin": 0.03, "all methods but RPBE and ωB97M-V on a cluster": {"on_each_member's_sign": {"agree": 5, "disagree": 0}, "on_each_pair's_order": {"agree": 9, "disagree": 0, "too_close_to_tell": 1}}, "all methods": {"on_each_member's_sign": {"agree": 0, "disagree": 5}, "on_each_pair's_order": {"agree": 3, "disagree": 6, "too_close_to_tell": 1}}, "HSE06-D3(BJ) against r²SCAN+rVV10": {"on_each_member's_sign": {"agree": 5, "disagree": 0}, "on_each_pair's_order": {"agree": 9, "disagree": 0, "too_close_to_tell": 1}, "mean_difference": -0.164, "mean_absolute_difference_as_percent_of_the_mean_size": 35.3, "mean_absolute_difference_in_changes_between_members_as_percent_of_their_mean_size": 48.1}, "rev-vdW-DF2 against r²SCAN+rVV10": {"on_each_member's_sign": {"agree": 5, "disagree": 0}, "on_each_pair's_order": {"agree": 9, "disagree": 0, "too_close_to_tell": 1}, "mean_difference": 0.034, "mean_absolute_difference_as_percent_of_the_mean_size": 7.3, "mean_absolute_difference_in_changes_between_members_as_percent_of_their_mean_size": 11.7}, "RPBE against r²SCAN+rVV10": {"on_each_member's_sign": {"agree": 0, "disagree": 5}, "on_each_pair's_order": {"agree": 3, "disagree": 5, "too_close_to_tell": 2}, "mean_difference": 0.682, "mean_absolute_difference_as_percent_of_the_mean_size": 147.0, "mean_absolute_difference_in_changes_between_members_as_percent_of_their_mean_size": 140.3}, "ωB97M-V on a cluster against r²SCAN+rVV10": {"on_each_member's_sign": {"agree": 5, "disagree": 0}, "on_each_pair's_order": {"agree": 9, "disagree": 0, "too_close_to_tell": 1}, "mean_difference": -0.116, "mean_absolute_difference_as_percent_of_the_mean_size": 25.0, "mean_absolute_difference_in_changes_between_members_as_percent_of_their_mean_size": 41.6}}}, {"quantity": "the reaction energy, in eV", "methods_and_checks": ["Plane-wave PAW DFT on slabs in the DFT code, with no zero-point terms. A learned potential proposed the structures, r²SCAN+rVV10 converged them, and any other method is a single point on those. This sort of step missed our check against measurements. Against 3 measured activation energies of hydrides' and HCl's sticking on Si(001) and Ge(001), with zero-point terms added and the lowest of our mechanisms for each, r²SCAN+rVV10 was off by 0.33 eV on average (98% of their mean size), and too low in each. On the same structures the error was 0.26 eV (77%) in HSE06-D3(BJ), 0.21 eV (62%) in rev-vdW-DF2, 0.19 eV (57%) in RPBE. An apparent activation energy of sticking is only a rough measure of the saddle's energy from the gas. RPBE has no dispersion term, so can put a state that dispersion binds, as it does a large adsorbed molecule, far too high. The methods' agreement is therefore also counted without it. A value “on a cluster” is a hybrid's on the slab, corrected to the named method on a cluster that is cut from it, and so isn't independent of that hybrid's."], "members": [{"member": "B₂H₆(g) → BH₃* + BH₃(g)", "r²SCAN+rVV10": 0.22, "HSE06-D3(BJ)": 0.27, "rev-vdW-DF2": 0.42, "RPBE": 0.63, "ωB97M-V on a cluster": 0.18}, {"member": "Ge₂H₆(g) → GeH₃* + GeH₃*", "note": "Its own record lists a doubt.", "r²SCAN+rVV10": -2.36, "HSE06-D3(BJ)": -2.58, "rev-vdW-DF2": -2.03, "RPBE": -1.41}, {"member": "SiHCl₃(g) → SiHCl₂* + Cl*", "note": "Its own record lists a doubt.", "r²SCAN+rVV10": -2.15, "HSE06-D3(BJ)": -2.37, "rev-vdW-DF2": -1.86, "RPBE": -1.15, "ωB97M-V on a cluster": -2.29}, {"member": "SiH₂Cl₂(g) → SiH₂Cl* + Cl*", "note": "Its own record lists a doubt.", "r²SCAN+rVV10": -2.1, "HSE06-D3(BJ)": -2.28, "rev-vdW-DF2": -1.79, "RPBE": -1.21, "ωB97M-V on a cluster": -2.21}, {"member": "Si₂H₆(g) → SiH₃* + SiH₃*", "r²SCAN+rVV10": -2.37, "HSE06-D3(BJ)": -2.57, "rev-vdW-DF2": -2.05, "RPBE": -1.44, "ωB97M-V on a cluster": -2.5}], "agreement": {"margin": 0.03, "all methods but RPBE and ωB97M-V on a cluster": {"on_each_member's_sign": {"agree": 5, "disagree": 0}, "on_each_pair's_order": {"agree": 9, "disagree": 0, "too_close_to_tell": 1}}, "all methods": {"on_each_member's_sign": {"agree": 5, "disagree": 0}, "on_each_pair's_order": {"agree": 8, "disagree": 1, "too_close_to_tell": 1}}, "HSE06-D3(BJ) against r²SCAN+rVV10": {"on_each_member's_sign": {"agree": 5, "disagree": 0}, "on_each_pair's_order": {"agree": 9, "disagree": 0, "too_close_to_tell": 1}, "mean_difference": -0.154, "mean_absolute_difference_as_percent_of_the_mean_size": 9.5, "mean_absolute_difference_in_changes_between_members_as_percent_of_their_mean_size": 10.7}, "rev-vdW-DF2 against r²SCAN+rVV10": {"on_each_member's_sign": {"agree": 5, "disagree": 0}, "on_each_pair's_order": {"agree": 9, "disagree": 0, "too_close_to_tell": 1}, "mean_difference": 0.29, "mean_absolute_difference_as_percent_of_the_mean_size": 15.8, "mean_absolute_difference_in_changes_between_members_as_percent_of_their_mean_size": 5.3}, "RPBE against r²SCAN+rVV10": {"on_each_member's_sign": {"agree": 5, "disagree": 0}, "on_each_pair's_order": {"agree": 8, "disagree": 1, "too_close_to_tell": 1}, "mean_difference": 0.836, "mean_absolute_difference_as_percent_of_the_mean_size": 45.4, "mean_absolute_difference_in_changes_between_members_as_percent_of_their_mean_size": 22.8}, "ωB97M-V on a cluster against r²SCAN+rVV10": {"on_each_member's_sign": {"agree": 4, "disagree": 0}, "on_each_pair's_order": {"agree": 6, "disagree": 0}, "mean_difference": -0.105, "mean_absolute_difference_as_percent_of_the_mean_size": 6.1, "mean_absolute_difference_in_changes_between_members_as_percent_of_their_mean_size": 4.1}}}]}